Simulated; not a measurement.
{"material": "amorphous Ti₅₅Ge₃₇Al₈ oxide", "family": "optical oxide films and glasses", "design": {"base": "Ti", "second": "Ge", "second_percent": 37, "third": "Al", "third_percent": 8, "fourth": null, "fourth_percent": 0}, "nominal_atomic_percent": {"Al": 2.7, "Ge": 12.5, "O": 66.22, "Ti": 18.58}, "method": "One cell of this glass, which learned potentials quenched from the melt and DFT then relaxed. One cell's values scatter about the glass's. Springs kept the hot anions from pairing. So fast a quench leaves more disorder than a real glass has, and the composition may really crystallise or unmix. VASP then calculated the cells in r²SCAN+rVV10 at one k-point, without spin. A cell counts as relaxed if no force is over 0.15 eV/Å. A learned potential proposes how the ions follow a strain or a field, and directions in which it slides are pinned. That can leave one cell's modulus a fifth too high. The moduli are Voigt's averages, an upper bound. Neighbours are counted within 1.32 times the cation's usual distance to its three nearest anions, and their means are over the cations. The mean bond length averages each kind of bond's median. The formation energy is from the elements' crystals and molecules, whose runs had their own cutoff and k-meshes, with no correction. The electrons' responses are plain r²SCAN's. The spectrum is of independent electrons on a finer mesh, with the empty bands raised by HSE06's shift. Tauc's line is fitted where α is 30,000 to 200,000 per cm, and no gap is given where it ends well below the cells' lowest transitions. The index is at 633 nm, from ε∞ in a finite field, with that spectrum's dispersion.", "check_against_measurements": {"summary": "Against measurements on dense films and bulk glasses of oxides and oxynitrides, this method's mean error, and its root-mean-square error in a change, were: density 1% low and 5% (45 cases); Young's modulus 18% low and 21% (29 cases); index 1% high and 3% (34 cases); dielectric constant κ 3% low and 37% (76 cases); Tauc gap 13% low and 23% (31 cases, and 1 with no value). Over amorphous materials of all sorts, they were 1% high and 2% for 50 bond lengths, and 1% high and 13% for 53 coordination numbers. No formation energy or thermal conductivity was compared.", "properties": {"density": {"bar": "met", "least_change_taken_as_resolved": "12%"}, "Young's modulus": {"bar": "missed, with an error in a change of 21% (23% among films), against a bar of 11% and 64% for predicting no change", "least_change_taken_as_resolved": "26%"}, "refractive index": {"bar": "missed, with an error in a change of 4.1% among films, against a bar of 3.5% and 19% for predicting no change", "least_change_taken_as_resolved": "7%"}, "dielectric constant κ": {"bar": "missed, with an error in a change of 37% (45% among films), against a bar of 15% and 90% for predicting no change", "least_change_taken_as_resolved": "57%"}, "Tauc gap": {"bar": "missed, with an error in a change of 23%, against a bar of 9% and 39% for predicting no change", "least_change_taken_as_resolved": "26%"}, "mean bond length": {"bar": "missed, with an error in a change of 2.7% among films, against a bar of 2% and 22% for predicting no change", "least_change_taken_as_resolved": "4%"}, "mean coordination number": {"bar": "missed, with an error in a change of 13% (15% among films), against a bar of 10% and 69% for predicting no change", "least_change_taken_as_resolved": "17%"}}}, "atoms_in_the_cell": {"Al": 2, "Ge": 13, "O": 67, "Ti": 19}, "density_g_per_cm3": 3.875, "youngs_modulus_gpa": 88.161, "mean_coordination": 4.824, "mean_bond_length_angstrom": 1.853, "formation_energy_ev_per_atom": -2.68, "bulk_modulus_gpa": 61.595, "shear_modulus_gpa": 34.944, "failures": [], "structure_from_the_learned_potential": {"cubic_cell_side_angstrom": 10.834, "positions_angstrom": {"Al": [[10.072, 6.728, 1.676], [4.108, 9.318, 3.39]], "Ge": [[1.197, 4.293, 0.473], [5.892, 10.516, 9.118], [1.499, 8.67, 2.596], [7.356, 4.314, 0.321], [2.724, 8.136, 5.617], [10.014, 10.342, 2.766], [10.683, 9.661, 5.885], [5.339, 2.575, 9.501], [6.993, 10.225, 2.72], [10.003, 4.73, 6.605], [4.111, 6.503, 8.189], [10.403, 0.323, 9.53], [9.367, 1.492, 6.91]], "O": [[4.761, 9.65, 10.174], [7.217, 4.409, 7.376], [3.427, 4.913, 8.116], [3.297, 7.079, 9.727], [9.604, 8.422, 6.456], [10.48, 9.409, 4.165], [6.382, 4.055, 9.698], [8.306, 10.608, 7.003], [4.176, 2.782, 2.817], [2.325, 9.179, 4.094], [8.547, 9.554, 2.184], [3.787, 1.573, 9.449], [0.979, 0.992, 10.308], [7.177, 8.116, 0.655], [2.82, 4.704, 0.962], [9.446, 5.332, 8.177], [9.897, 7.798, 0.268], [5.302, 0.035, 7.485], [4.335, 0.267, 3.358], [2.327, 6.509, 5.098], [9.215, 10.556, 10.657], [1.37, 8.966, 6.482], [0.61, 9.979, 1.819], [1.061, 4.046, 9.603], [10.625, 0.545, 6.084], [4.94, 6.961, 1.072], [6.419, 0.603, 1.634], [6.456, 1.211, 9.73], [6.36, 4.952, 1.649], [4.843, 6.088, 6.243], [5.068, 2.736, 7.699], [7.318, 10.814, 4.312], [3.332, 0.54, 1.006], [8.423, 3.021, 0.749], [5.736, 6.588, 8.814], [7.355, 6.935, 6.879], [4.244, 5.39, 3.303], [0.627, 7.202, 2.601], [8.496, 6.378, 2.374], [9.257, 5.638, 5.314], [0.567, 3.064, 1.517], [3.084, 0.747, 5.713], [3.168, 8.629, 1.912], [3.252, 7.884, 7.398], [8.73, 7.633, 8.963], [9.894, 3.047, 6.249], [9.194, 3.96, 3.238], [6.624, 9.078, 6.141], [2.142, 9.208, 10.369], [4.973, 2.872, 0.51], [2.093, 2.328, 7.541], [4.415, 8.406, 4.96], [8.189, 5.622, 10.332], [7.643, 1.905, 6.488], [3.462, 3.518, 5.248], [5.808, 8.899, 2.751], [6.72, 6.792, 4.013], [0.71, 7.126, 8.868], [0.889, 4.947, 6.775], [7.244, 9.424, 9.044], [10.752, 5.525, 0.528], [6.783, 4.18, 4.749], [0.063, 9.729, 8.607], [9.673, 1.176, 2.925], [9.703, 1.629, 8.621], [2.647, 10.508, 8.303], [5.563, 1.67, 5.345]], "Ti": [[6.055, 7.389, 5.573], [7.359, 5.763, 8.528], [3.969, 1.778, 4.57], [10.117, 6.419, 9.613], [6.523, 7.099, 1.969], [6.735, 0.174, 6.029], [8.095, 8.653, 7.37], [3.66, 5.275, 4.992], [3.904, 8.2, 0.128], [4.398, 4.365, 1.798], [8.102, 5.242, 4.003], [3.452, 1.118, 7.493], [9.681, 2.771, 2.058], [2.608, 0.246, 10.206], [4.733, 1.344, 1.699], [1.659, 8.738, 8.608], [8.492, 8.86, 10.513], [6.381, 3.25, 6.303], [1.868, 4.029, 7.976]]}}, "structure_relaxed_by_dft": {"cubic_cell_side_angstrom": 10.849, "positions_angstrom": {"Al": [[10.082, 6.732, 1.681], [4.118, 9.335, 3.394]], "Ge": [[1.203, 4.301, 0.476], [5.891, 10.522, 9.129], [1.504, 8.673, 2.602], [7.379, 4.331, 0.317], [2.743, 8.154, 5.639], [10.029, 10.348, 2.749], [10.698, 9.684, 5.878], [5.345, 2.577, 9.516], [7.002, 10.246, 2.733], [10.007, 4.744, 6.617], [4.117, 6.513, 8.212], [10.407, 0.342, 9.549], [9.357, 1.491, 6.918]], "O": [[4.759, 9.638, 10.174], [7.212, 4.404, 7.363], [3.438, 4.917, 8.09], [3.341, 7.018, 9.787], [9.618, 8.446, 6.457], [10.511, 9.421, 4.155], [6.406, 4.051, 9.706], [8.303, 10.647, 7.029], [4.205, 2.792, 2.823], [2.347, 9.182, 4.098], [8.549, 9.55, 2.199], [3.803, 1.551, 9.46], [0.989, 0.984, 10.322], [7.175, 8.122, 0.655], [2.826, 4.708, 0.98], [9.443, 5.37, 8.183], [9.892, 7.797, 0.276], [5.308, 0.028, 7.49], [4.34, 0.271, 3.366], [2.351, 6.519, 5.122], [9.241, 10.555, 10.687], [1.375, 8.991, 6.484], [0.618, 9.984, 1.807], [1.09, 4.046, 9.615], [10.623, 0.557, 6.078], [4.942, 6.961, 1.12], [6.427, 0.605, 1.634], [6.463, 1.204, 9.742], [6.375, 4.954, 1.654], [4.87, 6.112, 6.254], [5.06, 2.731, 7.712], [7.323, 10.845, 4.323], [3.35, 0.526, 1.006], [8.448, 3.034, 0.741], [5.751, 6.594, 8.832], [7.371, 6.956, 6.915], [4.261, 5.385, 3.321], [0.632, 7.2, 2.597], [8.507, 6.376, 2.378], [9.242, 5.643, 5.318], [0.561, 3.077, 1.526], [3.086, 0.736, 5.724], [3.175, 8.646, 1.91], [3.248, 7.901, 7.436], [8.79, 7.691, 8.978], [9.902, 3.056, 6.277], [9.189, 3.95, 3.25], [6.655, 9.099, 6.148], [2.154, 9.199, 10.351], [4.974, 2.877, 0.512], [2.1, 2.332, 7.548], [4.436, 8.431, 4.979], [8.193, 5.649, 10.331], [7.634, 1.919, 6.474], [3.496, 3.517, 5.271], [5.816, 8.918, 2.763], [6.723, 6.796, 4.023], [0.726, 7.154, 8.887], [0.882, 4.963, 6.781], [7.242, 9.423, 9.052], [10.773, 5.541, 0.518], [6.761, 4.19, 4.745], [0.054, 9.774, 8.596], [9.668, 1.166, 2.905], [9.699, 1.641, 8.636], [2.648, 10.533, 8.316], [5.551, 1.667, 5.356]], "Ti": [[6.084, 7.414, 5.589], [7.358, 5.743, 8.53], [3.954, 1.771, 4.574], [10.138, 6.449, 9.624], [6.534, 7.111, 1.983], [6.731, 0.188, 6.04], [8.117, 8.674, 7.387], [3.684, 5.282, 5.014], [3.911, 8.187, 0.133], [4.417, 4.375, 1.808], [8.1, 5.235, 4.0], [3.46, 1.132, 7.504], [9.689, 2.769, 2.061], [2.618, 0.225, 10.225], [4.744, 1.355, 1.697], [1.632, 8.783, 8.592], [8.492, 8.869, 10.528], [6.358, 3.253, 6.294], [1.872, 4.039, 7.976]]}}, "run_times": ["melt and quench on the learned potential PET-MAD-S 1.6 (with VASP's single points, to correct its pressure), 6 runs (100 to 101 atoms): 8,178 to 10,283 s each on 4 vCPUs (AMD EPYC).", "r²SCAN+rVV10 relaxation in VASP, 6 runs (100 to 101 atoms): 961 to 3,777 s each on 16 vCPUs (AMD EPYC, Intel Xeon).", "r²SCAN response to a field in VASP, 4 runs (100 to 101 atoms): 1,094 to 3,863 s each on 16 vCPUs (AMD EPYC, Intel Xeon).", "r²SCAN+rVV10 force constants in VASP, 4 runs (100 to 101 atoms): 1,515 to 3,940 s each on 16 vCPUs (AMD EPYC).", "r²SCAN+rVV10 elastic constants in VASP, 6 runs (100 to 101 atoms): 1,860 to 4,907 s each on 16 vCPUs (AMD EPYC, Intel Xeon).", "HSE06 levels in VASP, 4 runs (100 to 101 atoms): 213 to 488 s each on 16 vCPUs (AMD EPYC, Intel Xeon).", "r²SCAN optical spectrum in VASP, 4 runs (100 to 101 atoms): 950 to 1,436 s each on 16 vCPUs (AMD EPYC)."]}